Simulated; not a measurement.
{"formula": "VMn", "space_group": "Pm-3m", "property": "shifts of the vibrations at Γ with pressure", "method": {"name": "harmonic modes at Γ, from force constants by displacements in r²SCAN, in cells with 2% less and more volume, with the shape and atoms relaxed, in the same magnetic order", "program": "The DFT code, with our own scripts for the modes and their slopes", "known_error": "In our only test on a metal, Sb, the slope was nearly twice the measured one, while in 14 insulators without moments, half of 62 measured slopes, all under 10 cm⁻¹ per GPa, were met within 0.4."}, "notes": ["A Grüneisen parameter is −d ln ν/d ln V, and a slope is that times the frequency over the bulk modulus, both at zero pressure and 0 K.", "In our tests on 20 non-magnetic metals in r²SCAN, 1.5 times the k-points along each axis changed the highest line's Grüneisen parameter by 3% or less in 18, and by 10 and 14% in the other two.", "In our tests, two codes' Grüneisen parameters differed by up to 0.15 for lines above 170 cm⁻¹, and mostly by up to 0.4 for those from 90 to 150, and none under 90 was compared.", "The k-points can move a metal's low modes far: in our tests a denser mesh raised one by half in one metal, and made a large imaginary one real in another.", "The remaining notes are on the crystal's structure and ground state.", "r²SCAN can give a metal moments that are too large, or that the real one lacks, and can choose the wrong order.", "r²SCAN's large moments on V made several metals' volumes over 5% too large in our tests."], "caution": "Some of these results are doubtful; see the notes after them.", "structure": {"cell": {"a": 2.975}, "sites": [["V", "1a", 0, 0, 0], ["Mn", "1b", 0.5, 0.5, 0.5]], "relaxed_in": "r²SCAN", "starting_structure": "a measured one from the Crystallography Open Database"}, "values": {"highest_mode_slope_cm-1_per_GPa": 3.0, "highest_mode_gruneisen_parameter": 1.06, "least_gruneisen_parameter_of_modes_from_50_cm-1": 1.06, "modes": [{"frequency_cm-1": 252, "symmetry": "T1u", "allowed_in": "infrared", "gruneisen_parameter": 1.06, "slope_cm-1_per_GPa": 3.0, "kinetic_energy_and_motion": "V 52%, Mn 48%"}], "bulk_modulus_GPa": 90}, "ground_state": {"method": "r²SCAN", "program": "dft", "energy_above_hull_meV_per_atom": 0, "magnetic_order": "ferrimagnetic"}, "notes_on_the_results": {"notes": ["If it's really a metal, free electrons largely hide the infrared lines.", "A separate calculation of its harmonic spectrum, by frozen waves, found no imaginary mode at its own wavevectors.", "The remaining notes are on the crystal's structure and ground state.", "Its volume ends 8% larger than in the measured structure from which it began, which is beyond the usual error.", "Learned potentials relaxed some other structures of this formula and put them higher, and DFT didn't calculate them, so one may still be lower."]}, "run_times": {"this_property": ["r²SCAN relaxation in a fixed cell, 3 runs (2 atoms, 8,788 k-points, spin-polarised, 1 step): 12 to 14 s each on 4 vCPUs (AMD EPYC), summing to 39 s.", "r²SCAN finite-difference Γ-point phonons with their ground state, 3 runs (2 atoms, 8,788 k-points, spin-polarised): 22 to 26 s each on 16 vCPUs (AMD EPYC), summing to 73 s.", "Together these used 22 vCPU-minutes."]}}